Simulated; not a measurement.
{"formula": "SrCr2O4", "space_group": "Pmmn", "property": "effective masses", "method": {"name": "r²SCAN+U without spin–orbit coupling or phonons, as the bare bands' conductivity masses, averaged over each edge's carriers at 300 K", "program": "The DFT code and BoltzTraP2 26.3.1"}, "notes": ["A carrier's mass is the harmonic mean over directions.", "The distance to the next band is the least at one k-point, among the states within 0.1 eV of the edge.", "The moments are held in their order, which a real crystal may have lost at 300 K. Another order, even of nearly the same energy, can halve or double a heavy mass.", "These masses can depend strongly on the U, and with the same U two codes differed by a quarter in one of our tests. Real carriers in such a crystal may hop as small polarons, which are left out.", "Coordinates of k are in the reciprocal axes of the conventional cell.", "The remaining notes are on the crystal's structure and ground state.", "In our tests on oxides, the gap in r²SCAN with a U missed measured ones by 0.5 eV on average, and was about as often too wide as too narrow.", "r²SCAN+U can choose the wrong magnetic order, or give one to a crystal that really has none."], "caution": "Some of these results are doubtful; see the notes after them.", "structure": {"origin_choice": 2, "cell": {"a": 5.88, "b": 11.648, "c": 5.133}, "sites": [["Sr", "2a", 0.25, 0.25, 0.1387], ["Sr", "2b", 0.25, 0.75, 0.4557], ["Cr", "4c", 0, 0, 0], ["Cr", "4e", 0.25, 0.0068, 0.5036], ["O", "4e", 0.25, 0.0915, 0.8346], ["O", "4e", 0.25, 0.5849, 0.1731], ["O", "8g", 0.003, 0.594, 0.6662]], "relaxed_in": "r²SCAN+U (U = 1 eV on Cr)", "starting_structure": "a measured one from the Crystallography Open Database"}, "values": {"electron_mass_mₑ": 2.1, "electron_masses_by_direction_mₑ": {"along a": 1.4, "along b": 2.4, "along c": 3.0}, "electron_density_of_states_mass_mₑ": 2.7, "effective_density_of_conduction_states_at_300_K_per_cm3": 1.1e+20, "conduction_bottom_at": "zone-boundary point k = (0, 0, 0.5)", "distance_to_the_next_conduction_band_of_its_spin_eV": 0.03, "hole_mass_mₑ": 5.5, "hole_masses_by_direction_mₑ": {"along a": 2.4, "along b": 13, "along c": 25}, "hole_density_of_states_mass_mₑ": 6.8, "effective_density_of_valence_states_at_300_K_per_cm3": 4.4e+20, "valence_top_at": "zone-boundary point k = (0.5, 0, 0)", "distance_to_the_next_valence_band_of_its_spin_eV": 0.0}, "ground_state": {"method": "r²SCAN+U", "program": "dft", "energy_above_hull_meV_per_atom": 0, "magnetic_order": "antiferromagnetic"}, "notes_on_the_results": {"notes": ["HSE06 puts the conduction bottom at Γ, so the electrons' masses may differ from these.", "The remaining notes are on the crystal's structure and ground state.", "In its magnetic order, a distortion shifts atoms by up to 0.04 Å, which is averaged out in the structure that is given."], "on_the_method": {"known_error": "We have no test on magnets or on bands as narrow as its holes', whose masses depend strongly on the functional and the U, and whose real carriers often hop as small polarons."}}, "run_times": {"this_property": ["r²SCAN+U single point with band energies, 6 runs (28 atoms, 120 k-points, spin-polarised): from 55 s (bands at 19 k-points) to 3.2 min (bands at 320 k-points) on 16 vCPUs (AMD EPYC), summing to 14 min.", "BoltzTraP2, band interpolation and Boltzmann transport (28 atoms, 30 bands, 584 irreducible k-points): 32 s on 4 vCPUs (AMD EPYC).", "Together these used 3.7 vCPU-hours."]}}